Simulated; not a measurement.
{"material": "amorphous SiO₂/largely crystalline HfO₂ with an oxide layer of 75% Lu and 25% Ba", "family": "dipole layers between amorphous silica and largely crystalline hafnia", "design": {"dopant": "Lu", "codopant": "Ba", "share": 25}, "added_cations_1e14_per_cm2": {"Ba": 1.81, "Lu": 5.44}, "method": "Learned potentials made this structure. NEP89 quenched the two films, and PET-MAD relaxed them, and then, with every mass set to 25 u, melted the middle of the stack at 5000 K, held it at 3200 K for 4.5 ps, cooled it to 1400 K in 9 ps and then to 100 K, and relaxed it. r²SCAN at 500 eV (PAW, Γ point, dipole correction) then relaxed it for up to 12 steps, towards 0.12 eV/Å. Atoms tagged 0 stayed where the potentials put them, and those tagged 2 moved as one body. The undoped stacks' and crystalline oxides' values were calculated beforehand in the DFT code, with the same PAW files. A threshold shift is the vacuum step of a blank, which is the same stack with a layer of HfO₂, less this stack's.", "check_against_measurements": "This method missed its check: for six elements, differences between mean shifts were 0.32 V off, where 0.25 was allowed and predicting no change gives 0.44. That supports a large change's direction, and not its size. The other quantities are unchecked. No measured shift was compared for Ba. No measured shift was compared for Lu.", "limits": "There is no silicon channel, gate metal or fixed charge, and the layer was put at the interface by hand. The potentials have no explicit long-range electrostatics. PET-MAD's energies favour large dipoles more than r²SCAN's do, so it probably exaggerates differences between layers. The slab's free faces can set its gap. The melt's height is fixed by an assumed volume for each oxide, which the added thickness mostly repeats.", "note": "This is one small glass. Its step scatters from glass to glass by 0.6 to 1.2 V, depending on the layer, so only the mean of many is a prediction. A state's shares are as the DFT code divides it among the atoms, and another division would give other shares.", "zero_of_the_shifts": "The blank only adds HfO₂ to HfO₂, which should shift nothing, yet its vacuum step lies 0.26 ± 0.05 V from that of the stack with no layer, for an unknown cause. So the zero of these shifts is unsure by about that much, and those from the blank were mostly more negative than the measured ones.", "threshold_shift_of_all_cells_V": {"mean": -0.548, "standard_error": 0.073, "cells": 128, "mean_from_the_stack_with_no_layer": -0.284}, "r2SCAN": {"vacuum_step_hafnia_less_silica_eV": -1.355, "slab_gap_eV": 3.855, "highest_filled_state_shares": {"O": 0.95, "Si": 0.0, "Hf": 0.05, "Lu": 0.0, "Ba": 0.0}, "lowest_empty_state_shares": {"O": 0.48, "Si": 0.0, "Hf": 0.49, "Lu": 0.02, "Ba": 0.0}, "threshold_shift_V": 0.379, "largest_force_left_eV_per_angstrom": 0.096, "dopants": {"Ba": {"effective_coordination_number": 7.27, "oxygen_bond_angstrom": 2.859, "share_of_its_oxygens_on_Si": 0.53, "share_of_its_oxygens_on_Hf": 0.6}, "Lu": {"effective_coordination_number": 4.79, "oxygen_bond_angstrom": 2.195, "share_of_its_oxygens_on_Si": 0.61, "share_of_its_oxygens_on_Hf": 0.48}}, "Si_O_Si_bridges": 41, "oxygens_on_one_Si": 14, "O_O_bonds": 0}, "structure_from_the_learned_potentials": {"cell_angstrom": [10.5, 10.5, 29.0], "elements": "O O O O O O Si O Si Si Si O O O O O Si Si Si O O O O O O Si Si Si O O O Si O O O O Si O O O O Si O O O O Si Si O O Si Si O O Si O O O O O Si Si Si Si O O O Si O O O Si O O Hf O O Hf O Hf O O O Hf O Hf O O O O Hf O Hf Hf Hf Hf O O O O O O Hf O O O Hf O Hf O O O O Hf O O Hf Hf O O O Hf O O Hf O Hf O O O Hf Hf O O O Hf Hf O O O O Hf O O O Lu O O O O Ba Ba O Lu Lu O O O O O Lu Lu Lu", "tags": "1011100110110100010100100110001000010111100100001000111100111110010101012111221222212211122121112112112221111211222212122112211221112212211122211111111111111111111", "positions_angstrom": [[7.968, 2.774, 9.443], [5.072, 6.774, 6.327], [5.27, 6.556, 9.927], [7.63, 4.687, 11.252], [3.149, 8.696, 11.415], [7.881, 7.636, 5.99], [1.552, 8.604, 6.333], [5.674, 8.974, 10.566], [4.488, 5.214, 9.537], [4.148, 9.952, 6.165], [7.701, 0.865, 11.484], [3.35, 5.026, 10.676], [2.979, 3.093, 6.235], [8.429, 7.2, 15.151], [3.766, 5.393, 8.057], [9.77, 1.144, 8.422], [4.413, 2.364, 6.466], [4.201, 0.937, 13.869], [8.202, 1.289, 8.826], [0.157, 2.572, 13.577], [1.189, 4.68, 7.816], [5.832, 3.13, 6.158], [9.363, 1.201, 11.452], [2.469, 7.542, 7.197], [9.342, 5.638, 5.269], [2.923, 5.139, 12.228], [4.311, 9.761, 11.106], [9.357, 4.074, 5.716], [6.7, 7.83, 8.182], [0.802, 9.751, 7.196], [1.103, 6.676, 9.644], [0.252, 5.694, 8.677], [4.373, 0.968, 5.618], [9.897, 6.681, 7.677], [2.63, 5.498, 5.734], [7.844, 7.192, 10.355], [3.447, 0.871, 8.619], [6.745, 2.211, 11.535], [0.544, 9.989, 9.905], [5.57, 3.987, 9.728], [9.733, 6.236, 12.04], [7.42, 2.819, 6.438], [1.883, 1.278, 8.436], [8.407, 4.774, 14.278], [0.444, 3.66, 5.628], [4.423, 2.023, 8.054], [1.805, 4.212, 6.36], [0.62, 0.262, 8.436], [7.603, 0.075, 12.852], [3.784, 10.035, 7.758], [9.432, 7.019, 6.137], [6.34, 7.835, 6.604], [4.638, 10.489, 12.583], [9.576, 5.117, 9.661], [6.399, 7.696, 9.785], [1.977, 6.382, 12.692], [8.34, 2.939, 5.03], [7.462, 1.465, 7.371], [3.85, 10.406, 15.095], [3.87, 0.485, 10.132], [1.558, 2.363, 12.796], [8.691, 5.862, 10.828], [7.53, 6.185, 14.192], [3.541, 6.37, 6.782], [8.438, 3.956, 7.114], [7.613, 0.249, 9.925], [2.795, 9.296, 5.46], [6.933, 3.458, 10.47], [5.598, 9.187, 6.04], [0.225, 9.705, 12.459], [0.24, 7.899, 5.593], [0.242, 0.317, 11.303], [7.817, 3.043, 21.952], [8.354, 5.523, 17.728], [2.304, 6.832, 19.928], [6.213, 3.789, 16.839], [7.816, 10.044, 21.953], [3.978, 1.289, 22.449], [0.516, 5.493, 15.615], [1.313, 6.538, 23.544], [7.86, 1.291, 23.909], [10.345, 6.54, 22.15], [10.344, 3.04, 22.152], [8.126, 9.978, 19.778], [2.608, 4.789, 23.92], [1.313, 3.038, 23.545], [3.848, 8.104, 20.271], [1.515, 3.919, 18.614], [9.611, 2.782, 17.793], [7.86, 4.791, 23.907], [6.567, 3.038, 23.539], [3.231, 6.458, 18.11], [9.23, 4.789, 22.437], [10.153, 2.89, 19.66], [2.95, 2.93, 19.849], [1.766, 5.272, 17.15], [0.167, 1.289, 23.965], [0.635, 6.492, 18.435], [5.902, 6.523, 18.412], [5.421, 1.288, 23.97], [8.597, 1.827, 15.561], [9.02, 8.258, 20.295], [1.313, 10.038, 23.545], [0.166, 4.79, 23.966], [2.567, 6.542, 21.963], [4.368, 2.902, 18.479], [7.178, 7.13, 16.866], [8.758, 7.999, 17.763], [4.914, 8.403, 18.57], [10.343, 10.038, 22.154], [1.311, 8.472, 20.098], [3.469, 9.861, 18.122], [5.091, 10.039, 22.157], [6.567, 6.538, 23.538], [2.608, 1.292, 23.922], [5.42, 8.288, 23.97], [2.129, 10.266, 19.762], [9.23, 1.289, 22.437], [1.256, 1.676, 19.884], [2.565, 3.043, 21.962], [7.818, 6.543, 21.952], [4.788, 4.777, 18.065], [6.794, 6.83, 12.981], [2.608, 8.291, 23.919], [3.98, 8.288, 22.448], [9.558, 4.759, 20.234], [9.294, 6.529, 19.21], [5.42, 4.788, 23.97], [7.859, 8.29, 23.907], [8.264, 0.268, 17.99], [2.253, 10.093, 16.402], [9.873, 0.846, 16.912], [0.166, 8.288, 23.967], [5.091, 3.039, 22.157], [6.24, 9.549, 19.38], [6.567, 10.038, 23.539], [9.231, 8.289, 22.437], [1.091, 1.044, 15.776], [1.808, 3.936, 12.418], [3.683, 1.118, 20.349], [5.092, 6.538, 22.156], [3.978, 4.788, 22.449], [2.565, 10.045, 21.963], [3.714, 4.858, 20.182], [4.138, 5.026, 13.266], [10.216, 7.888, 16.142], [2.889, 1.853, 13.539], [3.58, 4.617, 16.39], [5.268, 1.993, 14.477], [9.088, 1.285, 20.309], [4.577, 7.82, 13.777], [5.973, 0.942, 16.95], [1.775, 8.305, 15.875], [1.17, 7.82, 11.322], [0.022, 4.898, 13.542], [5.813, 8.588, 16.726], [1.396, 1.443, 11.473], [6.298, 5.913, 15.339], [9.614, 9.794, 15.566], [0.869, 10.286, 18.04], [5.036, 4.057, 14.895], [9.371, 0.613, 13.918], [8.315, 3.831, 16.342]]}, "structure_after_r2SCAN": {"cell_angstrom": [10.5, 10.5, 29.0], "elements": "O O O O O O Si O Si Si Si O O O O O Si Si Si O O O O O O Si Si Si O O O Si O O O O Si O O O O Si O O O O Si Si O O Si Si O O Si O O O O O Si Si Si Si O O O Si O O O Si O O Hf O O Hf O Hf O O O Hf O Hf O O O O Hf O Hf Hf Hf Hf O O O O O O Hf O O O Hf O Hf O O O O Hf O O Hf Hf O O O Hf O O Hf O Hf O O O Hf Hf O O O Hf Hf O O O O Hf O O O Lu O O O O Ba Ba O Lu Lu O O O O O Lu Lu Lu", "tags": "1011100110110100010100100110001000010111100100001000111100111110010101012111221222212211122121112112112221111211222212122112211221112212211122211111111111111111111", "positions_angstrom": [[7.996, 2.758, 9.454], [5.072, 6.774, 6.327], [5.303, 6.469, 9.931], [7.63, 4.634, 11.226], [3.123, 8.555, 11.341], [7.881, 7.636, 5.99], [1.552, 8.604, 6.333], [5.659, 8.895, 10.533], [4.502, 5.146, 9.514], [4.148, 9.952, 6.165], [7.704, 0.772, 11.45], [3.337, 4.903, 10.612], [2.979, 3.093, 6.235], [8.472, 6.709, 15.142], [3.766, 5.393, 8.057], [9.77, 1.144, 8.422], [4.413, 2.364, 6.466], [4.19, 0.653, 13.853], [8.202, 1.289, 8.826], [0.197, 2.355, 13.612], [1.189, 4.68, 7.816], [5.832, 3.13, 6.158], [9.382, 1.057, 11.451], [2.469, 7.542, 7.197], [9.342, 5.638, 5.269], [2.94, 4.897, 12.17], [4.268, 9.637, 11.046], [9.357, 4.074, 5.716], [6.7, 7.83, 8.182], [0.802, 9.751, 7.196], [1.121, 6.639, 9.638], [0.252, 5.694, 8.677], [4.373, 0.968, 5.618], [9.897, 6.681, 7.677], [2.63, 5.498, 5.734], [7.857, 7.148, 10.347], [3.447, 0.871, 8.619], [6.775, 2.14, 11.536], [0.532, 9.925, 9.848], [5.575, 3.909, 9.712], [9.753, 6.123, 12.027], [7.42, 2.819, 6.438], [1.883, 1.278, 8.436], [8.438, 4.373, 14.09], [0.444, 3.66, 5.628], [4.423, 2.023, 8.054], [1.805, 4.212, 6.36], [0.62, 0.262, 8.436], [7.572, -0.124, 12.742], [3.784, 10.035, 7.758], [9.432, 7.019, 6.137], [6.34, 7.835, 6.604], [4.602, 10.304, 12.529], [9.572, 5.091, 9.634], [6.408, 7.633, 9.772], [2.002, 6.123, 12.677], [8.34, 2.939, 5.03], [7.462, 1.465, 7.371], [3.799, 10.063, 15.008], [3.854, 0.415, 10.12], [1.594, 2.135, 12.848], [8.69, 5.809, 10.818], [7.58, 5.791, 14.084], [3.541, 6.37, 6.782], [8.438, 3.956, 7.114], [7.597, 0.218, 9.88], [2.795, 9.296, 5.46], [6.932, 3.398, 10.473], [5.598, 9.187, 6.04], [0.177, 9.47, 12.373], [0.24, 7.899, 5.593], [0.24, 0.146, 11.28], [7.843, 2.36, 21.754], [8.328, 5.019, 17.565], [2.233, 6.214, 19.777], [6.196, 3.33, 16.73], [7.842, 9.361, 21.754], [4.004, 0.606, 22.251], [0.479, 5.072, 15.533], [1.339, 5.856, 23.346], [7.886, 0.608, 23.711], [10.371, 5.858, 21.952], [10.37, 2.357, 21.954], [8.098, 9.259, 19.532], [2.634, 4.106, 23.722], [1.339, 2.356, 23.347], [3.796, 7.47, 20.097], [1.495, 3.386, 18.536], [9.569, 2.259, 17.667], [7.886, 4.108, 23.709], [6.594, 2.355, 23.341], [3.161, 5.903, 17.962], [9.256, 4.107, 22.239], [10.128, 2.241, 19.521], [2.953, 2.271, 19.648], [1.715, 4.701, 17.026], [0.193, 0.606, 23.767], [0.545, 5.936, 18.282], [5.834, 5.952, 18.244], [5.447, 0.605, 23.772], [8.518, 1.342, 15.468], [9.054, 7.6, 20.168], [1.34, 9.355, 23.347], [0.192, 4.107, 23.768], [2.593, 5.859, 21.765], [4.281, 2.258, 18.206], [7.116, 6.616, 16.756], [8.591, 7.547, 17.782], [4.81, 7.798, 18.372], [10.369, 9.356, 21.956], [1.27, 7.848, 19.951], [3.366, 9.259, 17.951], [5.117, 9.356, 21.959], [6.593, 5.855, 23.34], [2.634, 0.609, 23.723], [5.446, 7.605, 23.772], [2.099, 9.622, 19.594], [9.256, 0.606, 22.239], [1.262, 1.031, 19.608], [2.591, 2.36, 21.764], [7.844, 5.86, 21.754], [4.742, 4.188, 17.947], [6.905, 6.618, 12.947], [2.634, 7.608, 23.721], [4.006, 7.606, 22.249], [9.524, 4.109, 20.075], [9.224, 5.885, 19.111], [5.446, 4.106, 23.772], [7.886, 7.607, 23.708], [8.135, -0.256, 17.835], [2.169, 9.624, 16.226], [9.761, 0.304, 16.811], [0.192, 7.605, 23.769], [5.117, 2.356, 21.959], [6.196, 8.856, 19.212], [6.593, 9.355, 23.341], [9.257, 7.606, 22.238], [0.948, 0.529, 15.605], [1.845, 3.676, 12.346], [3.679, 0.457, 20.15], [5.118, 5.855, 21.957], [4.004, 4.106, 22.25], [2.591, 9.362, 21.765], [3.792, 4.176, 19.982], [4.189, 4.747, 13.157], [10.193, 7.46, 16.2], [2.944, 1.701, 13.624], [3.529, 4.091, 16.26], [5.34, 1.598, 14.457], [9.13, 0.582, 20.105], [4.68, 7.534, 13.673], [5.877, 0.481, 16.881], [1.684, 7.901, 15.587], [1.168, 7.634, 11.402], [0.04, 4.647, 13.453], [5.678, 8.0, 16.52], [1.455, 1.17, 11.562], [6.33, 5.421, 15.168], [9.467, 9.289, 15.452], [0.73, 9.594, 17.829], [5.001, 3.656, 14.769], [9.363, 0.209, 13.857], [8.297, 3.348, 16.157]]}, "run_times": ["melt and quench of 2 cells with the learned potential PET-MAD, 64 runs (163 atoms): 1,997 to 6,034 s each on 4 vCPUs (AMD EPYC, Intel Xeon).", "r²SCAN relaxation, 128 runs (163 atoms): 150 to 2,032 s each on 16 vCPUs (AMD EPYC, Intel Xeon).", "HSE06 single point, 4 runs (163 atoms): 460 to 1,134 s each on 16 vCPUs (AMD EPYC, Intel Xeon)."]}